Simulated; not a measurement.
{"formula": "Sr3Au3Zn8", "space_group": "C2/m", "property": "Bader charges", "method": {"name": "r²SCAN, with Bader's analysis of the density", "program": "our DFT code", "known_error": "In our tests on over 100 crystals, our DFT code's and VASP's mean charges of an element differed by 0.01 e in the median, and by about 0.3 e at most, in perchlorates, where our DFT code's match a calculation with all the electrons."}, "notes": ["Sites are numbered by element in the order of the structure's list, and are given only where an element's atoms differ by 0.05 e or more.", "A Bader charge is not an oxidation state: in a salt it's usually smaller, and in an alloy it also counts how the atoms share the space.", "Our own script averages the atoms' charges, and gives any maximum of the density on a bond between two like atoms of a non-metal or metalloid to those atoms.", "Electrons between the atoms, as in an electride, count as an atom's unless the density has a maximum there.", "The values leave out spin–orbit coupling."], "structure": {"cell": {"a": 16.424, "b": 4.446, "c": 9.443, "beta": 125.09}, "sites": [["Sr", "2a", 0, 0, 0], ["Sr", "4i", 0.2978, 0, 0.2935], ["Au", "2c", 0, 0, 0.5], ["Au", "4i", 0.3448, 0, 0.9827], ["Zn", "4i", 0.1294, 0, 0.4159], ["Zn", "4i", 0.1291, 0, 0.8434], ["Zn", "4i", 0.3334, 0, 0.6808], ["Zn", "4i", 0.4949, 0, 0.6894]], "relaxed_in": "r²SCAN", "starting_structure": "a calculated one from the Alexandria database"}, "values": {"mean_charges_e": {"Sr": 1.37, "Au": -1.17, "Zn": -0.08}, "charges_of_unlike_sites_e": {"Au1": -1.12, "Au2": -1.19, "Zn1": -0.25, "Zn2": 0.12, "Zn3": -0.27, "Zn4": 0.09}, "mean_basin_volumes_Å3": {"Sr": 18.2, "Au": 27.9, "Zn": 18.0}}, "ground_state": {"method": "r²SCAN", "program": "our DFT code", "energy_above_hull_meV_per_atom": 49, "magnetic_order": "none"}, "run_times": {"this_property": ["Our DFT code, r²SCAN single point with Bader charges (14 atoms, 324 k-points): 20 s on 16 vCPUs (AMD EPYC)."]}}